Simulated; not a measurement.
{"formula": "Pd6InSb", "space_group": "P-6m2", "property": "relaxed structure and formation energy", "method": {"name": "r²SCAN", "program": "dft", "known_error": "On alloys and other crystals with few anions or none in our tests, it missed measured formation enthalpies by 0.05 eV per atom and volumes by 1.5% on average. Its competing phases and elements may have used any of our builds. Put on one zero, their energies agreed within 0.13 meV per atom in nine of ten, but about one magnetic run in fifty ended in another state."}, "notes": ["A learned potential took the relaxation's first steps, and DFT finished it. No distortion of lower symmetry was looked for, except any that an order of spins or orbitals brings, so the crystal may be unstable against one.", "The values with spin–orbit coupling rest on a further run, with no atom moved. All the others leave it out.", "The hull is built from a list of measured and predicted phases of these elements, in the same method. Most of those were relaxed by a learned potential and then loosely by DFT, which in a few left the potential's cell as it was.", "In our tests the cohesive energies of 22 transition metals missed by 0.4 eV per atom on average, and a compound carries its elements' errors in proportion.", "The states at the Fermi level are averaged over about 0.1 eV.", "A label such as Pd1 counts that element's sites, in the structure's order.", "The formation energy is relative to fcc Pd (ferromagnetic in r²SCAN, unlike the real metal; the moments lower that metal by about 10 meV per Pd atom), tetragonal In and rhombohedral Sb."], "caution": "Some of these results are doubtful; see the notes after them.", "structure": {"cell": {"a": 5.68, "c": 4.596}, "sites": [["Pd", "3j", 0.4997, 0.5003, 0], ["Pd", "3k", 0.8324, 0.1676, 0.5], ["In", "1a", 0, 0, 0], ["Sb", "1d", "1/3", "2/3", 0.5]], "relaxed_in": "r²SCAN", "before_relaxation": {"source": "a calculated one from the Alexandria database", "space_group": "P-6m2", "cell": {"a": 5.731, "c": 4.643}, "sites": [["Pd", "3j", 0.5001, 0.4999, 0], ["Pd", "3k", 0.8325, 0.1675, 0.5], ["In", "1a", 0, 0, 0], ["Sb", "1d", "1/3", "2/3", 0.5]]}}, "values": {"formation_energy_eV_per_atom": -0.437, "energy_above_hull_meV_per_atom": 27, "cohesive_energy_eV_per_atom": 4.13, "band_gap_eV": 0.0, "states_at_fermi_level_per_eV_per_atom": 0.34, "unenhanced_sommerfeld_coefficient_mJ_per_K2_per_mol_of_atoms": 0.81, "density_g_per_cm3": 11.32, "volume_Å3_per_atom": 16.05, "magnetic_order": "none", "formation_energy_with_spin_orbit_eV_per_atom": -0.432, "band_gap_with_spin_orbit_eV": 0.0, "states_at_fermi_level_with_spin_orbit_per_eV_per_atom": 0.35, "dimensions_of_bonding": 3, "is_polar": false, "nearest_neighbours_Å": {"Pd–Pd": 2.82, "Pd–Sb": 2.82, "Pd–In": 2.83}, "neighbours": {"Pd1": "8 Pd (4 at 2.82, 2 at 2.83 and 2 at 2.85 Å), 2 Sb at 2.82 Å and 2 In at 2.84 Å [anticuboctahedron]", "Pd2": "8 Pd (6 at 2.82 and 2 at 2.86 Å), 2 In at 2.83 Å and 2 Sb at 2.84 Å [anticuboctahedron]", "In": "12 Pd (6 at 2.83 and 6 at 2.84 Å) [anticuboctahedron]", "Sb": "12 Pd (6 at 2.82 and 6 at 2.84 Å) [anticuboctahedron]"}, "lowest_mixture_of_other_formulas": [{"formula": "Pd3In", "space_group": "I4/mmm", "share_of_atoms": 0.5, "formation_energy_eV_per_atom": -0.503, "structure_is_from": "the Materials Project"}, {"formula": "Pd20Sb7", "space_group": "R-3", "share_of_atoms": 0.45, "formation_energy_eV_per_atom": -0.439, "structure_is_from": "the Materials Project"}, {"formula": "Pd5Sb", "space_group": "C2/m", "share_of_atoms": 0.05, "formation_energy_eV_per_atom": -0.315, "structure_is_by_analogy": true}], "energy_above_that_mixture_meV_per_atom": 27}, "notes_on_the_results": {"notes": ["Another structure of this formula, one built by analogy with a form of MgPd₆Sb, in space group P4/mmm, lies 22 meV per atom below the crystal. That structure has a formation energy of −0.459 eV per atom and 16.0 Å³ per atom, and is listed with 8 atoms in its primitive cell. On its own mesh of k-points, that structure's gap is zero in r²SCAN.", "The relaxed crystal is itself among the listed phases, one from Alexandria.", "No lower state came from starting with parallel spins."]}, "run_times": {"relaxation_and_ground_state": ["The learned potential PET-MAD, first guess at the structure, which DFT may not use (8 atoms): 13 s on 4 vCPUs (AMD EPYC).", "r²SCAN single point, 5 runs (8 atoms): from 10 s (80 k-points, spin-polarised) to 46 s (288 k-points, spin-polarised, light settings) on 4 vCPUs, summing to 1.9 min.", "r²SCAN relaxation (8 atoms, 392 k-points, 5 steps): 3 s on one H100 GPU.", "r²SCAN single point with band energies (8 atoms, 441 k-points, bands at 152 k-points): 17 s on 4 vCPUs (AMD EPYC 9R45).", "r²SCAN single point with density of states (8 atoms, 175 k-points, 1,400-point k-mesh for the density of states): 42 s on 4 vCPUs (Intel Xeon).", "r²SCAN+SOC single point with density of states (8 atoms, 175 k-points, 1,400-point k-mesh for the density of states): 2.3 min on 4 vCPUs (Intel Xeon).", "Together these used 22 vCPU-minutes and 3 s of an H100."]}}